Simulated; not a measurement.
{"material": "amorphous AlN", "defect": "Hf in place of Al", "method": "These results are calculated by density functional theory, in the hybrid HSE06 unless a key names another functional. The film is modelled by 6 periodic cells, with no surface, which were chosen from 12 for a low energy and a wide gap. First the learned potential PET-MAD-S 1.6 quenched them from the melt at about 100 K/ps, with springs to keep hot anions from pairing. r²SCAN then aged each by keeping whichever of over 100 local disturbances lowered it, and r²SCAN+rVV10 relaxed it to zero stress. Plain r²SCAN then relaxed its atoms once more. Each site is a random Al atom of a cell. The film only relaxes about the defect, and isn't melted or annealed with it, so an impurity that was there during growth may be bonded otherwise. Our plane-wave PAW DFT code relaxed each charge at fixed volume and spin, first in r²SCAN (500 eV) from distorted starts and from the neighbouring charges' structures, and then in HSE06 (450 eV) from the best of those, at the k-point (¼, ¼, ¼), with Γ too for the band edges. Spin–orbit coupling and zero-point motion are left out. Charged cells have Kumagai and Oba's correction, and vertical levels that of Gake et al., both in our own code, with the film's dielectric constants from perturbation theory in r²SCAN, at Γ in one to three of its cells.", "known_error": "In our tests, mostly on vacancies, H and main-group guests in oxides and nitrides, a site's thermodynamic level in HSE06 moved by 0.05 eV in VASP at the same structures (root mean square), by 0.2 in a cell four times as large, and by 0.2 with 60% more starts, which moved a mean of six sites by 0.1. Most hardly moved, and a few by 1 eV or more. Those starts moved HSE06's vertical levels by 0.4 eV, and formation energies in both HSE06 and r²SCAN by 0.2, apart from two sites in Si₃N₄. Where we compared them, HSE06's gaps of such cells lay from about 1.5 eV under measured ones (SiO₂ and AlN) to about 1 over (Nb₂O₅), so whether a level near an edge is in a real film's gap isn't settled.", "check_against_measurements": "We found no measured level of an identified defect in an amorphous nitride. In HSE06, eleven vertical levels in amorphous oxides were 0.9 eV from measured absorption, photoemission and detrapping energies (root mean square), which misses our bar of 0.6, though an absorption also has the attraction that these leave out. The error in a change was 1.2 eV, against 2.1 for predicting none. HSE06's thermodynamic levels in two silicate glasses failed against redox potentials in melts: under 80% of pairs were in order, and changes were worse than predicting none. A melt compensates each charge and these cells don't, and the errors follow the defect's charge, by about 1 eV for each unit.", "definitions": "A level is the Fermi level at which two relaxed charges are equal in energy, whatever barrier lies between them. A vertical level keeps the atoms of its first charge, and has no attraction between electron and hole. Each method's edges are its own highest filled and lowest empty levels of the same cell with nothing added. They can be tail states, and they and the film's own traps can lie on the miscoordinated atoms that a fast quench leaves. U is the level at which a charge gains an electron less that at which it loses one. It is given only at sites where every carrier is on or beside the defect, and the spin on the Hf changes in both steps with no bond between anions made or broken, so its mean needn't be the difference of the mean levels. A carrier counts as spread if under about half of it lies in a sphere of 15 atoms' volume. So small a cell can't hold a shallow, hydrogen-like state. A state with no unpaired electron is spin-restricted. Each method has its own state of each charge, which is the lowest that it found, except that one with a spread carrier has to be 0.7 eV lower to count, and one with a carrier trapped elsewhere 0.5 eV. Charges that weren't tried can be lower, as the film itself can trap further carriers. A bond is any contact within 0.45 Å of the covalent radii's sum that no third atom bridges at over 80°. Formation energies have the Fermi level at the method's own valence edge, and exchange atoms with hcp Hf and fcc Al. They leave out what the glass itself gained, where undoing the defect shows a gain. If the Hf held all the change, its formal valence would be the charge plus 3. An atom's spin or share is that in its Voronoi cell.", "charges_tried": ["+1", "0", "−1"], "site": "6 of 6", "place_angstrom": [2.45, 4.37, 10.92], "bonds_of_the_Al_that_was_there_in_r2scan": "N at 1.86, N at 1.88, N at 1.92, N at 1.99 Å", "the_host_cells_atoms_by_number_of_bonds_in_r2scan": {"Al": {"4": 51, "5": 3}, "N": {"3": 1, "4": 49, "5": 4}}, "structure_before_relaxing_made_from_the_r2scan_host": {"lattice_angstrom": [[10.345, -0.01, -0.03], [-0.01, 10.449, 0.136], [-0.03, 0.136, 10.866]], "positions_angstrom": {"Al1": [2.64, 5.75, 8.43], "Al2": [3.62, 6.28, 2.15], "Al3": [2.04, 7.48, 6.22], "Al4": [5.3, 8.12, 1.53], "Al5": [7.94, 7.96, 10.66], "Al6": [5.84, 3.14, 5.08], "Al7": [6.92, 2.48, 2.46], "Al8": [7.65, 4.36, 9.12], "Al9": [6.53, 1.86, 7.75], "Al10": [9.34, 6.82, 5.36], "Al11": [10.36, 9.59, 3.05], "Al12": [4.44, 0.67, 1.73], "Al13": [5.62, 0.11, 3.79], "Al14": [2.85, 9.92, 7.93], "Al15": [1.67, 7.42, 3.79], "Al16": [7.8, 7.5, 7.73], "Al17": [8.33, 1.03, 4.96], "Al18": [0.64, 2.03, 5.98], "Al19": [1.8, 2.66, 8.92], "Al20": [5.23, 5.73, 10.55], "Al21": [6.14, 2.59, 10.86], "Al22": [9.36, 6.73, 2.47], "Al23": [0.4, 8.05, 8.86], "Al24": [0.54, 1.56, 3.34], "Al25": [3.15, 2.39, 3.88], "Al26": [5.68, 9.65, 6.61], "Al27": [4.69, 4.04, 8.49], "Al28": [10.06, 10.11, 10.99], "Al29": [8.53, 9.84, 7.49], "Al30": [0.27, 9.4, 5.95], "Al31": [2.78, 9.32, 10.89], "Al32": [9.11, 4.09, 4.35], "Al33": [3.48, 5.15, 5.01], "Al34": [10.17, 5.59, 10.41], "Al35": [7.68, 0.61, 10.3], "Al36": [5.56, 6.44, 7.21], "Al37": [9.65, 2.34, 0.02], "Al38": [3.6, 1.76, 6.74], "Al39": [4.8, 7.65, 4.52], "Al40": [7.97, 4.5, 6.61], "Al41": [4.19, 0.7, 9.64], "Al42": [6.62, 5.7, 3.8], "Al43": [1.18, 4.6, 2.5], "Al44": [5.08, 8.02, 9.23], "Al45": [2.92, 10.09, 4.82], "Al46": [0.63, 4.9, 7.14], "Al47": [1.4, 7.38, 0.96], "Al48": [4.95, 3.97, 2.18], "Al49": [7.71, 8.61, 4.57], "Al50": [1.81, 1.55, 1.06], "Al51": [8.36, 4.76, 1.29], "Al52": [7.67, 10.29, 2.05], "Al53": [9.46, 1.95, 8.0], "N54": [5.98, 4.13, 9.87], "N55": [0.46, 7.91, 2.46], "N56": [3.27, 7.87, 1.24], "N57": [9.7, 2.33, 4.52], "N58": [6.03, 7.5, 10.78], "N59": [3.22, 0.49, 0.4], "N60": [3.07, 8.22, 4.76], "N61": [5.84, 9.87, 2.08], "N62": [0.7, 6.13, 8.79], "N63": [7.28, 4.28, 4.94], "N64": [0.55, 7.65, 5.19], "N65": [1.05, 10.38, 4.45], "N66": [7.84, 1.72, 0.98], "N67": [8.13, 6.94, 3.87], "N68": [2.37, 2.3, 5.52], "N69": [3.87, 0.68, 3.49], "N70": [0.99, 8.83, 10.5], "N71": [4.44, 6.21, 8.76], "N72": [2.98, 4.07, 9.14], "N73": [9.6, 5.1, 5.93], "N74": [1.31, 5.5, 0.75], "N75": [8.6, 8.37, 6.25], "N76": [0.31, 0.53, 1.61], "N77": [4.03, 4.94, 0.94], "N78": [1.45, 8.81, 7.45], "N79": [6.04, 1.22, 9.56], "N80": [8.82, 8.44, 8.93], "N81": [5.07, 6.1, 5.5], "N82": [7.96, 3.04, 7.82], "N83": [8.89, 6.48, 0.65], "N84": [5.23, 2.29, 1.53], "N85": [1.81, 2.74, 2.59], "N86": [3.94, 10.38, 6.47], "N87": [1.17, 2.86, 10.68], "N88": [6.04, 8.19, 7.69], "N89": [8.58, 10.01, 3.69], "N90": [6.69, 1.64, 4.13], "N91": [2.9, 1.29, 8.42], "N92": [3.86, 9.33, 9.39], "N93": [2.34, 5.64, 6.58], "N94": [5.27, 6.83, 2.89], "N95": [7.3, 5.74, 7.82], "N96": [5.13, 2.9, 6.97], "N97": [8.31, 9.46, 0.56], "N98": [9.69, 4.82, 2.73], "N99": [4.41, 3.75, 4.01], "N100": [9.81, 0.56, 6.61], "N101": [7.1, 0.41, 6.77], "N102": [9.38, 1.06, 9.64], "N103": [6.82, 4.38, 2.23], "N104": [5.96, 9.05, 4.88], "N105": [8.92, 4.17, 10.49], "N106": [0.53, 3.06, 7.61], "N107": [2.39, 5.72, 3.46], "Hf108": [2.45, 4.37, 10.92]}}, "gap_in_hse06_ev": 3.47, "gap_in_r2scan_ev": 2.75, "levels": [{"charges": "+1/0", "above_valence_edge_in_hse06_ev": 3.09, "below_conduction_edge_in_hse06_ev": 0.38, "above_valence_edge_in_r2scan_ev": 2.48}, {"charges": "0/−1", "above_valence_edge_in_hse06_ev": 3.39, "below_conduction_edge_in_hse06_ev": 0.08, "above_valence_edge_in_r2scan_ev": 2.87}], "vertical_levels": [{"from_charge": "0", "to_charge": "+1", "above_valence_edge_in_hse06_ev": 2.03, "below_conduction_edge_in_hse06_ev": 1.44}, {"from_charge": "−1", "to_charge": "0", "above_valence_edge_in_hse06_ev": 2.42, "below_conduction_edge_in_hse06_ev": 1.05}], "u_by_charge_in_hse06_ev": {"0": 0.3}, "states_in_hse06": [{"charge": "+1", "unpaired_electrons": 0, "lowest_of_the_charges_tried_at_fermi_levels": "below 3.09 eV", "formation_energy_in_r2scan_ev": -1.32, "correction_included_in_hse06_ev": 0.49, "bonds_of_the_added_Hf": "N at 2.01, N at 2.06, N at 2.08, N at 2.16, N at 2.52 Å", "unpaired_electrons_tried_in_either_method": [0], "starts": {"HSE06": 1, "r²SCAN": 7}, "largest_force_ev_per_angstrom": 0.013, "relaxed_positions_of_atoms_that_moved_over_0.15_angstrom": {"Al50": [1.73, 1.36, 0.99], "N77": [4.17, 5.04, 1.01], "N85": [1.87, 2.78, 2.42], "N87": [1.05, 2.62, 10.59], "Hf108": [2.51, 4.1, 11.18]}}, {"charge": "0", "unpaired_electrons": 1, "carriers": "on or beside the defect", "lowest_of_the_charges_tried_at_fermi_levels": "above 3.09 eV and below 3.39 eV", "formation_energy_in_r2scan_ev": 1.16, "bonds_of_the_added_Hf": "N at 2.05, N at 2.05, N at 2.06, N at 2.19 Å", "atoms_with_most_spin": [{"atom": "Hf108", "spin": 0.45}, {"atom": "Al1", "spin": 0.15, "from_the_added_atom_angstrom": 2.8, "bonds": "N at 1.89, N at 1.90, N at 1.91, N at 2.06 Å"}], "unpaired_electrons_tried_in_either_method": [1], "starts": {"HSE06": 1, "r²SCAN": 9}, "largest_force_ev_per_angstrom": 0.033, "relaxed_positions_of_atoms_that_moved_over_0.15_angstrom": {"N72": [3.03, 3.95, 8.97], "N77": [4.19, 5.05, 1.0], "N87": [1.07, 2.74, 10.57]}}, {"charge": "−1", "unpaired_electrons": 0, "carriers": "on or beside the defect", "lowest_of_the_charges_tried_at_fermi_levels": "above 3.39 eV", "formation_energy_in_r2scan_ev": 4.03, "correction_included_in_hse06_ev": -0.13, "bonds_of_the_added_Hf": "N at 2.03, N at 2.04, N at 2.07, N at 2.25 Å", "other_minima": [{"uncorrected_energy_over_this_in_hse06_ev": 0.15, "unpaired_electrons": 2, "carriers": "some trapped elsewhere in the film"}, {"uncorrected_energy_over_this_in_hse06_ev": 0.21, "unpaired_electrons": 0}], "unpaired_electrons_tried_in_either_method": [0, 2], "starts": {"HSE06": 3, "r²SCAN": 12}, "largest_force_ev_per_angstrom": 0.014, "relaxed_positions_of_atoms_that_moved_over_0.15_angstrom": {"Al1": [2.8, 5.81, 8.52], "N62": [0.27, 6.11, 8.74], "N71": [4.66, 6.09, 8.66], "N72": [3.09, 3.93, 8.93], "N74": [1.15, 5.57, 0.85], "N77": [4.17, 5.06, 0.98], "Hf108": [2.51, 4.53, 10.82]}}]}